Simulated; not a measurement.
{"formula": "Ba3Bi2MgO9", "space_group": "P-3m1", "property": "optical response and colour of a metal", "method": {"name": "r²SCAN", "program": "dft", "known_error": "In our tests on 21 metals, its reflectance near 633 nm missed the measured one by 4 percentage points in the median, but by 19 to 28 in copper, TiN and AuAl₂, and in an earlier test by 38 in VN."}, "notes": ["The spectrum is that of independent particles, without local fields or spin–orbit coupling. The free electrons' damping isn't calculated, but taken as 0.1 eV. The transitions between bands are smeared by 0.1 eV, and their lifetimes, which would smooth peaks and dips, are left out.", "A reflectance is a flat surface's at normal incidence, and the colour is that of its mirror reflection in daylight. They and ε are means over polarisations. The film is free-standing and has that mean ε, and the sunlight is AM1.5G. The sphere is far smaller than the wavelength, and a value for a range is a mean over photon energy."], "caution": "Some of these results are doubtful; see the notes after them.", "values": {"unscreened_plasma_energy_of_free_electrons_eV": null, "polarisation_of_plasmon_and_onset": "none, as they are those of the mean ε", "lowest_plasmon_eV": null, "interband_onset_eV": 0.57, "reflectance_percent": {"450 nm": 14, "550 nm": 15, "633 nm": 16, "650 nm": 16}, "permittivity_at_633_nm": {"ε1": 4.9, "ε2": 1.8}, "interband_ε2": {"0.5 eV": 0.82, "0.75 eV": 1.3, "1 eV": 1.6, "1.25 eV": 1.6, "1.5 eV": 1.7, "2 eV": 1.8, "3 eV": 1.5, "5 eV": 1.7}, "colour_CIELAB": {"L*": 46, "a*": 1, "b*": 2, "C*": 2}, "sunlight_absorbed_by_an_opaque_piece_percent": 84, "daylight_through_a_10_nm_film_percent": 81, "width_of_hyperbolic_range_eV": 0.0, "absorption_of_a_small_sphere_in_water_um2_per_um3": {"400 to 700 nm": 6.1, "700 to 1350 nm": 3.0}, "mean_interband_ε2_from_800_to_2500_nm": 1.5}, "structure": {"cell": {"a": 5.932, "c": 7.28}, "sites": [["Ba", "1a", 0, 0, 0], ["Ba", "2d", "1/3", "2/3", 0.3409], ["Bi", "2d", "1/3", "2/3", 0.8212], ["Mg", "1b", 0, 0, 0.5], ["O", "3e", 0.5, 0, 0], ["O", "6i", 0.1659, 0.8341, 0.6682]], "relaxed_in": "r²SCAN", "starting_structure": "a calculated one from the Alexandria database"}, "ground_state": {"method": "r²SCAN", "program": "dft", "energy_above_hull_meV_per_atom": 0, "magnetic_order": "none"}, "notes_on_the_results": {"notes": ["In this method it is a semimetal, whose few free carriers depend on how the Fermi level is smeared. Their plasma energy comes out about 0.4 eV (0.3 across c and 0.4 along c), which is too rough to count as a value, and the plasmon gets none either.", "Up to 8 eV, the mean ε₂ of the transitions between bands has local peaks of 1.8 at 2.0 eV and 2.7 at 4.1 eV. It first reaches 1 at 0.57 eV.", "Between 0.5 and 5 eV, a small sphere of it in water absorbs with its most prominent peak at 4.20 eV, where its cross-section for each volume is 17 μm² per μm³ and ε is 4.1 + 2.5i. The sphere's plasmon needs ε₁ near −3.5 and a small ε₂.", "The remaining notes are on the crystal's structure and ground state.", "The ground state's bands, in r²SCAN, touch or overlap only slightly, and that functional can close a real gap."]}, "run_times": {"this_property": ["r²SCAN single point with independent-particle optics (15 atoms, 288 k-points, 83 empty bands): 44 min on 4 vCPUs (AMD EPYC)."]}}